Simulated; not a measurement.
{"step": "AlHBr2* → AlHBr* + Br*", "face": "Al₃Ti(110)", "about": "Part of a network of reactions for the thermal atomic layer deposition of Al3Ti on itself. The slab was cut from the crystal at rev-vdW-DF2's lattice (a = 3.833, c = 8.610 Å), and is 8.1 Å thick, with its lowest 57% of atoms held and Al outermost. In rev-vdW-DF2 it had the lowest surface energy of 23 endings of 9 low-index faces that aren't polar, each in its smallest cell, at chemical potentials midway between those of the film's equilibria with its two neighbouring solids. In rev-vdW-DF2's tests of this slab with Cl, CO and an adatom, a finer k-mesh than the energies' moved an energy of adsorption by up to 0.03 eV (1.9%), a wider cell (where the site was the same) by 0.007 eV (0.5%), and more held layers by 0.07 eV (4.5%), where the percentages are of those energies' mean size.", "method": "Plane-wave PAW DFT in our DFT code. rev-vdW-DF2 made the structures and vibrations, from starts that learned potentials proposed, and r²SCAN+rVV10, optB88-vdW and RPBE are single points on those structures. optB88-vdW is close kin to rev-vdW-DF2, so their agreement shows little, and RPBE has no dispersion, so it binds large fragments too weakly. A star marks what is adsorbed. Each fragment is alone in its cell on a clean face, where a film that grows is crowded and rough. Energies are electronic, with no zero-point energy unless they say so. The slab is Al66Ti18, with its lowest 48 atoms held, in a cell of 1.40 nm² by 25 Å, with a dipole correction. Its k-mesh is 2×2 shifted for structures and 3×3 shifted for energies, which are extrapolated from a Gaussian smearing of 0.2 eV. Each energy had a search for lower electronic states. rev-vdW-DF2's also tested for a magnet, and the other methods have spin only where it found one. Wavenumbers are with the slab held still, so by the reduced mass the stretch of a bond to one of its atoms is too low, by up to about half where that atom is much the lighter. Reactants and products are each at their lowest found, and apart, from runs that aren't among those timed here. Free molecules and solids were relaxed in rev-vdW-DF2 too, in cells and meshes of their own, and each method has one cutoff for them and the slab. Atoms count as bonded within 1.22 times the sum of their covalent radii plus 0.1 Å, and hollows of different stacking aren't told apart.", "search": "The learned potential PET-MAD began 18 scans and 40 guesses with the bonds half made, and refined the lowest, which it also tried at 24 other places. Another learned potential climbed from 32 copies of the lowest tops. DFT tried 3 of the lowest paths, and a lower one may exist. Moves between sites and conformers are taken to be faster than the step. One calculator jumped between all these structures, which is the likely cause of any warning on its trajectory's energy.", "known_errors": ["Against 15 barriers of small molecules on Ru, Rh, Ir and NiAl, derived from measurements (three are those of functionals that match molecular beams, one of them RPBE), the mean absolute error was 0.41 eV (46% of the mean size) in rev-vdW-DF2, 0.50 (55%) in r²SCAN+rVV10, 0.35 (39%) in optB88-vdW and 0.16 (18%) in RPBE. On average rev-vdW-DF2 put the 7 from the gas 0.56 eV (77%) too low, the 5 splittings on the surface 0.29 eV (31%) too low and the 3 recombinations 0.28 eV (22%) too high. In rev-vdW-DF2, 29 differences between them of over 0.2 eV (0.87 on average) were 58% off, and 86% had the right sign. So rev-vdW-DF2 missed our pass mark (0.2 eV and 25%, with differences under 50% off and 85% right in sign). RPBE met it. Trends between faces are barely tested. No measured case had a halogen, a precursor or a large ligand, or was on Mo or a silicide.", "In all 26 whole reactions that were checked against tabulated enthalpies (of metal halides, carbonyls and RuO₄), all four methods put the way from the gaseous precursor to the film too far uphill, by a mean 1.6 to 1.9 eV a molecule (47% to 57% of the mean size). Their spread doesn't show this error, and how it's shared among the steps is unknown.", "A random 162 steps were searched again on PET-MAD alone, about three times as hard and from another seed. In rev-vdW-DF2 its top was over 0.1 eV lower (about 14% of a typical barrier) in 24, and that much higher in 11. Only 10 of the lower ones were converged saddles that lead to the products, and those were at most 0.5 eV lower.", "As a test of the program alone, VASP made r²SCAN+rVV10 single points on the same structures for 1099 steps of smaller fragments without spin. Its barriers differed from our DFT code's by a mean 0.004 eV (0.6% of their mean size), and by at most 0.03."], "outcome": "The top is a saddle that was converged on DFT's forces, with a negative curvature along its mode. DFT relaxations from its two sides gave the structures before and after it. Those could stop at 0.05 eV/Å, so either may be a shelf and no true minimum.", "top_above_the_reactants_eV": {"rev-vdW-DF2": 0.27, "r²SCAN+rVV10": 0.3, "optB88-vdW": 0.26, "RPBE": 0.25, "range": "0.05 eV, 19% of their mean size (0.04 eV without RPBE)"}, "top_above_the_free_molecule_eV": {"rev-vdW-DF2": -1.85, "r²SCAN+rVV10": -1.99, "optB88-vdW": -1.8, "RPBE": -1.14, "range": "0.85 eV, 50% of their mean size (0.19 eV without RPBE)", "signs": "agree"}, "reaction_energy_eV": {"rev-vdW-DF2": 0.29, "r²SCAN+rVV10": 0.31, "optB88-vdW": 0.28, "RPBE": 0.19, "range": "0.12 eV, 45% of their mean size (0.03 eV without RPBE)", "signs": "agree"}, "rates": {"about": "By transition-state theory, at kT/h over the highest in free energy of the top and the two sides, with no tunnelling, diffusion or count of equivalent paths. Where two fragments meet, a constant is per site, and is to be multiplied by both coverages. The adsorbate's atoms vibrate harmonically on a rigid slab, with imaginary modes and those under 50 cm⁻¹ raised to that, which understates the entropy of what is loosely bound.", "°C": [200, 300, 400], "forward": {"rev-vdW-DF2_zero_point_change_to_the_top_eV": -0.02, "rev-vdW-DF2_prefactor_over_the_top_at_300_°C_per_s": "3.2e+12", "log10_rate_constant_per_s": {"rev-vdW-DF2": [9.8, 10.3, 10.6], "r²SCAN+rVV10": [9.5, 10.0, 10.4], "optB88-vdW": [9.9, 10.3, 10.7], "RPBE": [10.0, 10.4, 10.8], "range": [0.5, 0.4, 0.4], "range_without_RPBE": [0.4, 0.3, 0.3]}}, "backward": {"rev-vdW-DF2_zero_point_change_to_the_top_eV": 0.0, "rev-vdW-DF2_prefactor_over_the_top_at_300_°C_per_s": "1.9e+12", "log10_rate_constant_per_s": {"rev-vdW-DF2": [12.5, 12.5, 12.5], "r²SCAN+rVV10": [12.4, 12.4, 12.4], "optB88-vdW": [12.5, 12.5, 12.4], "RPBE": [11.7, 11.8, 11.9], "range": [0.8, 0.7, 0.6], "range_without_RPBE": [0.1, 0.1, 0.1]}}, "from_the_gas": {"about": "Of an ideal gas that is trapped at every collision, and then either leaves or takes this step, on 15 sites a nm².", "collisions_per_site_and_s_at_10_Pa": [5900.0, 5400.0, 4900.0], "log10_chance_per_collision": {"rev-vdW-DF2": [0.0, 0.0, 0.0], "r²SCAN+rVV10": [0.0, 0.0, 0.0], "optB88-vdW": [0.0, 0.0, 0.0], "RPBE": [0.0, 0.0, 0.0], "range": [0.0, 0.0, 0.0], "range_without_RPBE": [0.0, 0.0, 0.0]}}}, "in_rev-vdW-DF2": {"apart": {"AlHBr2*": "Al to 4 Al and 1 Ti; Br to 1 Al (×2); H to 1 Al", "AlHBr*": "Al to 4 Al and 1 Ti; H to 1 Al", "Br*": "Br to 2 Al"}, "along_the_path": {"before": {"eV_against_the_top_on_the_structures_mesh": -0.27, "parting_Al1–Br2_Å": 2.44, "bonded": "Al to 4 Al and 1 Ti; Br to 1 Al (×2); H to 1 Al"}, "top": {"eV_against_the_top_on_the_structures_mesh": 0.0, "parting_Al1–Br2_Å": 3.06, "bonded": "Al to 4 Al and 1 Ti; Br to 2 Al; H to 1 Al"}, "after": {"eV_against_the_top_on_the_structures_mesh": -0.01, "parting_Al1–Br2_Å": 3.47, "bonded": "Al to 4 Al and 1 Ti; Br to 2 Al; H to 1 Al"}}, "at_the_top": {"bonds_to_the_slab_Å": {"Al1–Ti(s)": [2.64], "Al1–Al(s)": [2.64, 2.88, 2.91, 3.14], "Br2–Al(s)": [2.55, 2.81], "H4–Al(s)": [1.76]}, "own_bonds_Å": {"Al1–Br3": 2.31, "Al1–H4": 1.79}, "bader_charge_e": -1.35, "bader_charges_e": {"Al1": 1.02, "Br2": -0.76, "Br3": -0.77, "H4": -0.85}, "work_function_eV": {"clean": 4.3, "with_it": 4.78}, "d_band_centre_of_the_bonded_atoms_when_clean_eV": 1.23, "largest_move_of_a_slab_atom_Å": 0.15, "wavenumbers_cm-1": "40i 32 40 48 91 125 168 226 408 521 1074 1254", "structure_Å": "Al1 0.00 0.00 1.31; Br2 2.18 1.92 2.28; Br3 -1.24 0.27 3.23; H4 1.11 -1.34 1.74; Ti(s) -0.28 0.17 -1.31; Al(s) -1.64 -1.99 -0.05; Al(s) 1.07 2.33 0.01; Al(s) 1.16 -2.05 0.12; Al(s) -1.66 2.31 -0.03; Al(s) 3.82 2.29 0.03"}}, "notes": ["No barrier was sought between the gas and its adsorbed state."], "run_times": ["a search for a fragment's poses with the learned potential PET-MAD (88 atoms): 415 s on 16 vCPUs (AMD EPYC).", "a search for a step's saddles with the learned potential PET-MAD (88 atoms): 648 s on 16 vCPUs (Intel Xeon).", "rev-vdW-DF2 search for a saddle and its ends in our DFT code, with the learned potential PET-MAD choosing the steps (88 atoms): 370 s on 16 vCPUs (AMD EPYC).", "rev-vdW-DF2 relaxation of a slab in our DFT code (84 atoms): 22 s on 16 vCPUs (AMD EPYC).", "rev-vdW-DF2 single point on a slab in our DFT code, with a search for lower electronic states, 3 runs (84 to 88 atoms): 16 to 261 s each on 16 vCPUs (AMD EPYC, Intel Xeon).", "r²SCAN+rVV10 single point on a slab in our DFT code, with a search for lower electronic states, 2 runs (84 to 88 atoms): 87 to 122 s each on 16 vCPUs (AMD EPYC).", "optB88-vdW single point on a slab in our DFT code, with a search for lower electronic states, 2 runs (84 to 88 atoms): 23 to 30 s each on 16 vCPUs (AMD EPYC).", "RPBE single point on a slab in our DFT code, with a search for lower electronic states, 2 runs (84 to 88 atoms): 21 to 55 s each on 16 vCPUs (AMD EPYC, Intel Xeon).", "searches for saddles and their ends with a learned potential, and not DFT (88 atoms): 26 s on one shared H100.", "rev-vdW-DF2 force constants of an adsorbate by finite differences in our DFT code (88 atoms): 239 s on 16 vCPUs (AMD EPYC)."]}